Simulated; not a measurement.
{"formula": "BaCoF5", "space_group": "C2/m", "property": "Bader charges", "method": {"name": "r²SCAN+U (U = 2.3 eV on Co), with Bader's analysis of the density", "program": "our DFT code", "known_error": "In our tests on over 100 crystals, our DFT code's and VASP's mean charges of an element differed by 0.01 e in the median, and by about 0.3 e at most, in perchlorates, where our DFT code's match a calculation with all the electrons."}, "notes": ["Sites are numbered by element in the order of the structure's list, and are given only where an element's atoms differ by 0.05 e or more.", "A Bader charge is not an oxidation state: in a salt it's usually smaller, and in an alloy it also counts how the atoms share the space.", "Our own script averages the atoms' charges, and gives any maximum of the density on a bond between two like atoms of a non-metal or metalloid to those atoms.", "The remaining notes are on the crystal's structure and ground state.", "In our tests on five chlorides and bromides, the gap in r²SCAN with a U was up to 1.5 eV too narrow. We have tested no fluoride, whose gap may be several eV too narrow.", "r²SCAN+U can choose the wrong magnetic order, or give one to a crystal that really has none.", "With a U, an order of the d orbitals can distort a crystal far more than it really does."], "caution": "The crystal's structure or ground state is in some doubt; see the notes after the results.", "values": {"mean_charges_e": {"Ba": 1.75, "Co": 1.98, "F": -0.75}, "charges_of_unlike_sites_e": {"F1": -0.76, "F2": -0.78, "F3": -0.71}, "mean_basin_volumes_Å3": {"Ba": 22.4, "Co": 7.3, "F": 13.3}}, "structure": {"cell": {"a": 8.624, "b": 4.048, "c": 5.867, "beta": 109.99}, "sites": [["Ba", "2a", 0, 0, 0], ["Co", "2d", 0, 0.5, 0.5], ["F", "2c", 0, 0, 0.5], ["F", "4i", 0.3388, 0, 0.1737], ["F", "4i", 0.3549, 0, 0.666]], "relaxed_in": "r²SCAN+U (U = 2.3 eV on Co)", "starting_structure": "a calculated one from the Alexandria database"}, "ground_state": {"method": "r²SCAN+U", "program": "our DFT code", "energy_above_hull_meV_per_atom": 36, "magnetic_order": "antiferromagnetic"}, "notes_on_the_results": {"notes": ["The remaining notes are on the crystal's structure and ground state.", "The crystal's relaxation began in space group C2/c with 14 atoms in the primitive cell, and ended within 0.03 Å of the higher symmetry of space group C2/m.", "The crystal lies 36 meV per atom above another structure of this formula, one built by analogy with a form of BaMnF₅, in space group P2_12_12_1."]}, "run_times": {"this_property": ["Our DFT code, r²SCAN+U single point with Bader charges (28 atoms, 112 k-points, spin-polarised): 99 s on 16 vCPUs (AMD EPYC)."]}}